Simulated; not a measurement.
{"formula": "Tl2AsHSe4", "space_group": "P1", "property": "relaxed structure and formation energy", "method": {"name": "r²SCAN+rVV10", "program": "our DFT code"}, "notes": ["A learned potential took the relaxation's first steps, and DFT finished it. No distortion of lower symmetry was looked for, except any that an order of spins or orbitals brings, so the crystal may be unstable against one.", "The values with spin–orbit coupling rest on a further run, with no atom moved. All the others leave it out. In our tests on six compounds, our DFT code and VASP differed by 0.01 eV per atom on average in the coupling's effect on the formation energy.", "The hull is built from a list of measured and predicted phases of these elements, in the same method. Most of those were relaxed by a learned potential and then loosely by DFT, which in a few left the potential's cell as it was.", "Without spin–orbit coupling, which lowers free atoms of Tl, Pb, Bi and Po, the cohesive energy is too high.", "A label such as Tl1 counts that element's sites, in the structure's order.", "Our list of phases has no other structure of this formula, so none was compared.", "Without spin–orbit coupling, a narrow gap in r²SCAN+rVV10 of a compound of Sb, Te, Hg or Tl can be too wide as well as too narrow."], "structure": {"cell": {"a": 6.373, "b": 6.474, "c": 6.596, "alpha": 109.49, "beta": 102.82, "gamma": 115.8}, "sites": [["Tl", "1a", 0, 0, 0], ["Tl", "1a", 0.3505, 0.5406, 0.8708], ["As", "1a", 0.8408, 0.5349, 0.3697], ["H", "1a", 0.3674, 0.9278, 0.4767], ["Se", "1a", 0.2686, 0.6455, 0.39], ["Se", "1a", 0.5556, 0.177, 0.9896], ["Se", "1a", 0.7586, 0.4101, 0.6529], ["Se", "1a", 0.8433, 0.916, 0.4459]], "relaxed_in": "r²SCAN+rVV10", "before_relaxation": {"source": "a calculated one from the Alexandria database", "space_group": "P1", "cell": {"a": 6.436, "b": 6.584, "c": 6.694, "alpha": 110.51, "beta": 100.84, "gamma": 115.78}, "sites": [["Tl", "1a", 0, 0, 0], ["Tl", "1a", 0.345, 0.5412, 0.8683], ["As", "1a", 0.842, 0.5403, 0.3725], ["H", "1a", 0.3675, 0.9353, 0.4773], ["Se", "1a", 0.2744, 0.6553, 0.3953], ["Se", "1a", 0.5675, 0.1906, 0.9911], ["Se", "1a", 0.7546, 0.4077, 0.6535], ["Se", "1a", 0.8339, 0.919, 0.4539]]}}, "values": {"formation_energy_eV_per_atom": -0.207, "energy_above_hull_meV_per_atom": 33, "cohesive_energy_eV_per_atom": 2.82, "band_gap_eV": 1.19, "gap_is_direct": false, "least_direct_gap_eV": 1.36, "density_g_per_cm3": 6.38, "volume_Å3_per_atom": 26.03, "magnetic_order": "none", "formation_energy_with_spin_orbit_eV_per_atom": -0.172, "band_gap_with_spin_orbit_eV": 1.1, "least_direct_gap_with_spin_orbit_eV": 1.25, "dimensions_of_bonding": 3, "is_polar": true, "nearest_neighbours_Å": {"H–Se": 1.48, "As–Se": 2.32, "Tl–Se": 3.11}, "neighbours": {"Tl1": "6 Se at 3.11 to 3.48 Å and 2 Tl at 3.57 and 3.74 Å", "Tl2": "8 Se at 3.32 to 3.51 Å and 2 Tl at 3.57 and 3.74 Å", "As": "4 Se (1 at 2.32, 2 at 2.34 and 1 at 2.46 Å) [AsSe₄ tetrahedron, angles 104 to 116°]", "H": "1 Se at 1.48 Å, facing 1 Se at 2.61 Å (Se–H···Se 149°)", "Se1": "1 H at 1.48 Å, 1 As at 2.46 Å and 3 Tl (1 at 3.41, 1 at 3.44 and 1 at 3.47 Å)", "Se2 and Se4": "1 As at 2.32 to 2.34 Å and 4 Tl at 3.24 to 3.48 Å", "Se3": "1 As at 2.34 Å and 3 Tl (1 at 3.11, 1 at 3.32 and 1 at 3.51 Å)"}, "shortest_distances_of_other_pairs_Å": {"Tl–As": 3.81}, "lowest_mixture_of_other_formulas": [{"formula": "Tl3AsSe4", "space_group": "Pnma", "share_of_atoms": 0.5, "formation_energy_eV_per_atom": -0.334, "structure_is_from": "the Materials Project"}, {"formula": "TlAsSe2", "space_group": "P2_1/c", "share_of_atoms": 0.25, "formation_energy_eV_per_atom": -0.285, "structure_is_by_analogy": true}, {"formula": "H2Se", "space_group": "Pbcm", "share_of_atoms": 0.188, "formation_energy_eV_per_atom": -0.012, "structure_is_by_analogy": true}, {"formula": "Se", "share_of_atoms": 0.062}], "energy_above_that_mixture_meV_per_atom": 33}, "notes_on_the_results": {"notes": ["Through its 6 Se, Tl1 shares faces with 2 Tl, edges with 2 Tl and 2 As, and corners with 6 Tl (Tl–Se–Tl 143 to 152°) and 2 As. Through its 8 Se, Tl2 shares faces with 2 Tl, edges with 2 Tl and 2 As, and corners with 10 Tl and 4 As. Through its 4 Se, As shares edges with 4 Tl, and corners with 6 Tl.", "The formation energy is relative to hcp Tl, grey As, H₂ molecules and trigonal Se.", "No moments survive from a start with parallel spins.", "The band gap is indirect, from a point near k = (0.4, −0.4, 0.37) to a point near k = (0.21, −0.72, 0.25). The least direct gap lies at a point near k = (0.43, −0.42, 0.36). Here k is in the reciprocal axes of the conventional cell."], "on_the_method": {"known_error": "On compounds with a large volume per atom in our tests, it missed measured formation enthalpies by 0.06 eV per atom and volumes by 1.7% on average. Its competing phases and elements may have used any of our builds. Put on one zero, their energies agreed within 0.13 meV per atom in nine of ten, but about one magnetic run in fifty ended in another state."}}, "run_times": {"relaxation_and_ground_state": ["The learned potential PET-MAD, first guess at the structure, which DFT may not use (8 atoms): 20 s on 4 vCPUs (AMD EPYC).", "Our DFT code, r²SCAN+rVV10 single point (8 atoms, 4×4×4 k-mesh, spin-polarised): 14 s on 16 vCPUs (Intel Xeon).", "Our DFT code, r²SCAN+rVV10 single point (8 atoms, 3×3×3 k-mesh): 7 s on 4 vCPUs (Intel Xeon).", "Our DFT code, r²SCAN+rVV10 relaxation, 2 runs (8 atoms): 18 s (6×6×6 k-mesh, 6 steps) and 27 s (4×4×4 k-mesh, 11 steps) on 16 vCPUs.", "Our DFT code, r²SCAN+rVV10 single point with band energies, 2 runs (8 atoms, 4×4×4 k-mesh): 7 s (bands at 198 k-points) and 12 s (bands at 60 k-points) on 16 vCPUs.", "Our DFT code, r²SCAN+rVV10 single point with band energies (8 atoms, 4×4×4 k-mesh, bands at 46 k-points): 18 s on 4 vCPUs (Intel Xeon).", "Our DFT code, r²SCAN+rVV10+SOC single point with band energies (8 atoms, 3×3×3 k-mesh, bands at 17 k-points): 21 s on 16 vCPUs (Intel Xeon).", "Together these used 29 vCPU-minutes."]}}